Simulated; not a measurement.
{"material": "amorphous Nb₀.₈Y₀.₂O₂.₃ on Si", "family": "amorphous insulators on silicon, germanium and other cubic channels", "design": {"channel": "Si", "host": "Nb", "guest": "Y", "share": 0.2, "nitrogen": 0}, "what": "one periodic stack of amorphous Nb₀.₈Y₀.₂O₂.₃ and Si(001), with two interfaces", "formula": "Nb27Y7O94Si88", "method": "A stack is periodic, with two abrupt interfaces on Si(001), and has no native oxide, interlayer, hydrogen or fixed charge. The insulator has just enough extra anions to take the electrons of the faces' cut bonds. The insulator was melted and quenched between the faces by the learned potential PET-MAD, with every mass set to 25 u, under restraints that keep the channel whole, its back bonds free of anions, the anions apart and the film unpolarised. Then r²SCAN relaxed it for up to about eight steps at one k-point, with the channel's inner planes held, and lined up the two sides by the potentials at their atoms. The insulator's edges are medians over 6 cells of the glass alone, which PET-MAD quenched and r²SCAN relaxed. They are from PBE0 with 1/ε∞ of exact exchange, in one snapshot of PET-MAD's zero-point and 300 K vibrations. The channel's edges are HSE06's at r²SCAN's lattice, with the valence edge raised as spin–orbit coupling raises r²SCAN's. The code is our DFT code, but for the channel's lattice and spin–orbit shift and the glass's ε∞, which are VASP's.", "check_against_measurements": {"summary": "This method failed its check, against internal photoemission from one group on 12 channels and photoemission from seven groups on silicon. Between channels, a change in the insulator's conduction edge over the channel's valence edge was 0.68 eV off (root mean square), where 0.5 was allowed and predicting no change gives 0.70. A change of insulator was 0.69 eV off for electrons, against 0.64, and 0.87 for holes, against 0.92. Without silica, both were about twice as far off as predicting no change. Against internal photoemission, the conduction edges of insulators other than silica lay 0.5 eV too low on silicon, on average, and 0.5 eV too high on germanium. Barriers for holes were 0.7 eV too high on average, and Al₂O₃'s and HfO₂'s on silicon 0.9 to 2.3 eV too high. Nine of the alloy channels weren't compared, SiGe among them. The channel's gap, which the barrier for electrons subtracts, is unchecked, as are the density, the permittivity and the bonds.", "properties": {}}, "caveats": ["The potential feels no long-range field, and it sets where the ions near the interface end up, and so the interface's dipole. Melting eight pairs again in r²SCAN moved their mean barriers by up to 0.7 eV, and the standard errors leave that out.", "A stack has a gap if r²SCAN gives it over 0.3 eV at its one k-point. The others are averaged in, and the mean is unsound if they are the majority.", "By our own rule, a cell is partly crystallised if its cations' strongest Bragg peak is over half a perfect crystal's. Glassy ones have 0.15 to 0.4 of it, and some lie between.", "The hybrid's gaps of these glasses can miss those of real films by about 2 eV either way. Silica's is 9.9 eV against a measured 8.9 (Afanas'ev and Stesmans, 2000)."], "this_stack": {"electron_barrier_ev": null, "hole_barrier_ev": null, "r2scan_gap_at_one_k_point_ev": 0.047}, "mean_of_all_stacks": {"electron_barrier_ev": null, "hole_barrier_ev": null, "percent_with_a_gap": 30.0}, "partly_crystallised": false, "strongest_bragg_peak_of_the_cations": 0.224, "mean_atom_of_the_channel_faces": {"bonds_to_insulator_anions": 2.062, "bonds_to_insulator_cations": 0.0, "bonds_along_the_face": 0.0, "share_with_under_four_bonds": 0.0}, "largest_force_left_ev_angstrom": 0.14, "quench_ps": 13.8, "structure_from_learned_potential": {"lattice_angstrom": [[10.88, 0.0, 0.0], [0.0, 10.88, 0.0], [0.0, 0.0, 33.605]], "sites_fractional": [["Si", 0.026, 0.0189, 0.4012], ["Si", 0.2297, 0.2215, 0.4067], ["Si", 0.0157, 0.5245, 0.4082], ["Si", 0.2351, 0.7204, 0.4083], ["Si", 0.5196, 0.0121, 0.4059], ["Si", 0.7286, 0.2221, 0.4055], ["Si", 0.5238, 0.5181, 0.4075], ["Si", 0.726, 0.7279, 0.4177], ["Si", 0.122, 0.3737, 0.3684], ["Si", 0.3763, 0.1217, 0.3653], ["Si", 0.1335, 0.8686, 0.3657], ["Si", 0.3768, 0.6192, 0.3661], ["Si", 0.6281, 0.3738, 0.3661], ["Si", 0.8738, 0.122, 0.3638], ["Si", 0.6239, 0.8646, 0.3653], ["Si", 0.8704, 0.6332, 0.3684], ["Si", 0.9986, 0.2519, 0.3249], ["Si", 0.2522, 0.9978, 0.3242], ["Si", 0.9984, 0.7512, 0.3254], ["Si", 0.249, 0.4956, 0.3256], ["Si", 0.4988, 0.2521, 0.3249], ["Si", 0.7475, 0.9937, 0.3245], ["Si", 0.4964, 0.748, 0.3242], ["Si", 0.7526, 0.5017, 0.3257], ["Si", 0.125, 0.125, 0.2833], ["Si", 0.375, 0.375, 0.2833], ["Si", 0.125, 0.625, 0.2833], ["Si", 0.375, 0.875, 0.2833], ["Si", 0.625, 0.125, 0.2833], ["Si", 0.875, 0.375, 0.2833], ["Si", 0.625, 0.625, 0.2833], ["Si", 0.875, 0.875, 0.2833], ["Si", 0.0, 0.0, 0.2428], ["Si", 0.25, 0.25, 0.2428], ["Si", 0.0, 0.5, 0.2428], ["Si", 0.25, 0.75, 0.2428], ["Si", 0.5, 0.0, 0.2428], ["Si", 0.75, 0.25, 0.2428], ["Si", 0.5, 0.5, 0.2428], ["Si", 0.75, 0.75, 0.2428], ["Si", 0.125, 0.375, 0.2023], ["Si", 0.375, 0.125, 0.2023], ["Si", 0.125, 0.875, 0.2023], ["Si", 0.375, 0.625, 0.2023], ["Si", 0.625, 0.375, 0.2023], ["Si", 0.875, 0.125, 0.2023], ["Si", 0.625, 0.875, 0.2023], ["Si", 0.875, 0.625, 0.2023], ["Si", 0.0, 0.25, 0.1619], ["Si", 0.25, 0.0, 0.1619], ["Si", 0.0, 0.75, 0.1619], ["Si", 0.25, 0.5, 0.1619], ["Si", 0.5, 0.25, 0.1619], ["Si", 0.75, 0.0, 0.1619], ["Si", 0.5, 0.75, 0.1619], ["Si", 0.75, 0.5, 0.1619], ["Si", 0.125, 0.125, 0.1214], ["Si", 0.375, 0.375, 0.1214], ["Si", 0.125, 0.625, 0.1214], ["Si", 0.375, 0.875, 0.1214], ["Si", 0.625, 0.125, 0.1214], ["Si", 0.875, 0.375, 0.1214], ["Si", 0.625, 0.625, 0.1214], ["Si", 0.875, 0.875, 0.1214], ["Si", 0.999, 0.0023, 0.078], ["Si", 0.2453, 0.2538, 0.08], ["Si", 0.0004, 0.4975, 0.0832], ["Si", 0.2473, 0.7521, 0.0791], ["Si", 0.4949, 0.0058, 0.0845], ["Si", 0.749, 0.2523, 0.0788], ["Si", 0.4961, 0.5029, 0.0784], ["Si", 0.7484, 0.7512, 0.0821], ["Si", 0.114, 0.376, 0.0396], ["Si", 0.3739, 0.1249, 0.0429], ["Si", 0.1221, 0.8757, 0.0363], ["Si", 0.3699, 0.6278, 0.0364], ["Si", 0.6202, 0.3778, 0.0371], ["Si", 0.8767, 0.1301, 0.0359], ["Si", 0.6163, 0.8802, 0.0465], ["Si", 0.8773, 0.623, 0.0449], ["Si", 0.9696, 0.2834, 0.9922], ["Si", 0.2705, 0.9904, 0.9996], ["Si", 0.0108, 0.7208, 0.9999], ["Si", 0.2186, 0.5165, 0.9988], ["Si", 0.5171, 0.2202, 0.0001], ["Si", 0.7225, 0.0133, 0.0047], ["Si", 0.4786, 0.7868, 0.0017], ["Si", 0.7688, 0.4947, 0.0017], ["O", 0.0915, 0.4228, 0.7545], ["Nb", 0.7283, 0.4959, 0.815], ["O", 0.4564, 0.9673, 0.4467], ["Y", 0.5794, 0.5832, 0.5474], ["O", 0.4905, 0.6614, 0.6804], ["Nb", 0.748, 0.7879, 0.7606], ["Nb", 0.9607, 0.5348, 0.7404], ["O", 0.5494, 0.3422, 0.8732], ["O", 0.993, 0.6653, 0.6663], ["O", 0.1267, 0.6207, 0.4203], ["Y", 0.4865, 0.2717, 0.7577], ["O", 0.6082, 0.3901, 0.797], ["O", 0.1525, 0.1768, 0.7898], ["O", 0.9369, 0.448, 0.6923], ["O", 0.395, 0.3337, 0.6169], ["Nb", 0.5699, 0.2433, 0.6073], ["Nb", 0.8545, 0.553, 0.4927], ["O", 0.3739, 0.8853, 0.9867], ["O", 0.7407, 0.2242, 0.9151], ["O", 0.3983, 0.5386, 0.7916], ["O", 0.7716, 0.6848, 0.6185], ["O", 0.295, 0.2804, 0.535], ["O", 0.781, 0.2716, 0.4467], ["Nb", 0.0844, 0.8044, 0.6455], ["O", 0.2895, 0.2669, 0.4494], ["O", 0.542, 0.9599, 0.5257], ["O", 0.8629, 0.3883, 0.9862], ["O", 0.3543, 0.196, 0.8868], ["O", 0.8279, 0.6949, 0.4598], ["O", 0.4629, 0.4511, 0.4468], ["Nb", 0.6267, 0.76, 0.8467], ["O", 0.8368, 0.4576, 0.7684], ["O", 0.9182, 0.7515, 0.9625], ["Nb", 0.3418, 0.8604, 0.8153], ["Nb", 0.4625, 0.5974, 0.7451], ["O", 0.601, 0.4035, 0.5881], ["O", 0.4872, 0.4439, 0.719], ["O", 0.4962, 0.7173, 0.5112], ["O", 0.5236, 0.8403, 0.6041], ["O", 0.5867, 0.581, 0.8458], ["O", 0.866, 0.1784, 0.6573], ["Nb", 0.4214, 0.7519, 0.638], ["Nb", 0.8328, 0.114, 0.7749], ["O", 0.9381, 0.203, 0.7426], ["Nb", 0.7435, 0.7577, 0.9487], ["O", 0.6236, 0.1168, 0.9895], ["O", 0.0005, 0.7658, 0.5965], ["O", 0.8404, 0.6818, 0.7289], ["Nb", 0.9963, 0.3978, 0.5697], ["O", 0.6617, 0.8775, 0.8103], ["Nb", 0.8495, 0.5705, 0.6495], ["O", 0.6215, 0.621, 0.4251], ["O", 0.0515, 0.6692, 0.7622], ["O", 0.1664, 0.4658, 0.5781], ["O", 0.465, 0.2452, 0.9554], ["O", 0.1241, 0.1201, 0.4185], ["O", 0.7544, 0.9188, 0.5834], ["O", 0.4557, 0.7937, 0.7743], ["O", 0.4754, 0.0929, 0.6026], ["Y", 0.2308, 0.2544, 0.9353], ["O", 0.6222, 0.1188, 0.4157], ["O", 0.2233, 0.0786, 0.9652], ["O", 0.5304, 0.2478, 0.4976], ["Nb", 0.3211, 0.4023, 0.5709], ["O", 0.8474, 0.9396, 0.764], ["O", 0.4085, 0.8925, 0.6779], ["O", 0.7158, 0.4917, 0.6736], ["O", 0.6206, 0.6348, 0.7589], ["O", 0.7048, 0.8617, 0.443], ["Nb", 0.5728, 0.2021, 0.9067], ["O", 0.2617, 0.429, 0.9638], ["Y", 0.5223, 0.4757, 0.6541], ["Nb", 0.2565, 0.1849, 0.8422], ["O", 0.1137, 0.187, 0.6879], ["O", 0.3004, 0.2763, 0.7316], ["O", 0.7366, 0.5857, 0.9642], ["O", 0.29, 0.0123, 0.8357], ["O", 0.5726, 0.7577, 0.9648], ["O", 0.6785, 0.1546, 0.573], ["Y", 0.7843, 0.3022, 0.7006], ["Y", 0.7373, 0.2421, 0.5071], ["O", 0.7843, 0.0471, 0.4972], ["O", 0.302, 0.7641, 0.4485], ["O", 0.9647, 0.952, 0.4405], ["O", 0.889, 0.4558, 0.6092], ["O", 0.2972, 0.8953, 0.5221], ["O", 0.6966, 0.1937, 0.7511], ["Nb", 0.1406, 0.2587, 0.7425], ["O", 0.7174, 0.4608, 0.505], ["O", 0.0612, 0.2555, 0.6026], ["O", 0.4114, 0.4765, 0.5276], ["O", 0.9194, 0.8443, 0.522], ["O", 0.7554, 0.925, 0.9667], ["O", 0.1169, 0.6229, 0.9855], ["O", 0.7724, 0.6793, 0.8125], ["O", 0.4572, 0.7987, 0.8546], ["Nb", 0.5871, 0.9852, 0.5748], ["O", 0.2941, 0.6706, 0.7265], ["O", 0.4786, 0.0735, 0.745], ["O", 0.2439, 0.7589, 0.6326], ["O", 0.9747, 0.5386, 0.5332], ["O", 0.8223, 0.4233, 0.8527], ["O", 0.6319, 0.8631, 0.7262], ["O", 0.3703, 0.2957, 0.8141], ["Nb", 0.4616, 0.9172, 0.73], ["O", 0.5667, 0.0588, 0.8843], ["Y", 0.906, 0.2611, 0.8833], ["Nb", 0.4062, 0.8471, 0.4884], ["Nb", 0.4439, 0.446, 0.8427], ["O", 0.1203, 0.2338, 0.8725], ["O", 0.1056, 0.8477, 0.7018], ["Nb", 0.4017, 0.3394, 0.4858], ["O", 0.9156, 0.2976, 0.5365], ["O", 0.0172, 0.2568, 0.9472], ["O", 0.2094, 0.7645, 0.8095], ["O", 0.4404, 0.5994, 0.606], ["O", 0.7644, 0.6664, 0.5393], ["O", 0.6118, 0.2686, 0.66], ["O", 0.7233, 0.7746, 0.8938], ["Nb", 0.1803, 0.775, 0.7465], ["Nb", 0.0238, 0.1466, 0.6437], ["O", 0.3266, 0.4808, 0.875], ["Nb", 0.849, 0.7844, 0.5699], ["Nb", 0.8405, 0.9091, 0.4757], ["O", 0.8608, 0.1565, 0.8263], ["O", 0.0492, 0.9758, 0.6343], ["O", 0.2831, 0.9217, 0.7575], ["O", 0.9493, 0.4819, 0.4504]]}, "structure_after_r2scan": {"lattice_angstrom": [[10.88, 0.0, 0.0], [0.0, 10.88, 0.0], [0.0, 0.0, 33.605]], "sites_fractional": [["Si", 0.0301, 0.0183, 0.4021], ["Si", 0.2331, 0.2236, 0.4072], ["Si", 0.0191, 0.5243, 0.4063], ["Si", 0.2374, 0.7203, 0.4068], ["Si", 0.5229, 0.0128, 0.4057], ["Si", 0.7341, 0.2199, 0.4047], ["Si", 0.5311, 0.5212, 0.4063], ["Si", 0.7404, 0.7265, 0.4174], ["Si", 0.1255, 0.3731, 0.3673], ["Si", 0.3786, 0.1234, 0.365], ["Si", 0.1359, 0.8698, 0.3657], ["Si", 0.3805, 0.6197, 0.3657], ["Si", 0.6326, 0.3739, 0.3663], ["Si", 0.8778, 0.1193, 0.3639], ["Si", 0.6261, 0.8678, 0.3642], ["Si", 0.8733, 0.632, 0.3657], ["Si", 0.9999, 0.251, 0.3248], ["Si", 0.2535, 0.9994, 0.3243], ["Si", 0.0011, 0.7534, 0.3249], ["Si", 0.2513, 0.4968, 0.3253], ["Si", 0.5012, 0.2535, 0.3251], ["Si", 0.7498, 0.995, 0.3242], ["Si", 0.4986, 0.7487, 0.3241], ["Si", 0.7525, 0.5014, 0.3249], ["Si", 0.125, 0.125, 0.2833], ["Si", 0.375, 0.375, 0.2833], ["Si", 0.125, 0.625, 0.2833], ["Si", 0.375, 0.875, 0.2833], ["Si", 0.625, 0.125, 0.2833], ["Si", 0.875, 0.375, 0.2833], ["Si", 0.625, 0.625, 0.2833], ["Si", 0.875, 0.875, 0.2833], ["Si", 0.0, 0.0, 0.2428], ["Si", 0.25, 0.25, 0.2428], ["Si", 0.0, 0.5, 0.2428], ["Si", 0.25, 0.75, 0.2428], ["Si", 0.5, 0.0, 0.2428], ["Si", 0.75, 0.25, 0.2428], ["Si", 0.5, 0.5, 0.2428], ["Si", 0.75, 0.75, 0.2428], ["Si", 0.125, 0.375, 0.2023], ["Si", 0.375, 0.125, 0.2023], ["Si", 0.125, 0.875, 0.2023], ["Si", 0.375, 0.625, 0.2023], ["Si", 0.625, 0.375, 0.2023], ["Si", 0.875, 0.125, 0.2023], ["Si", 0.625, 0.875, 0.2023], ["Si", 0.875, 0.625, 0.2023], ["Si", 0.0, 0.25, 0.1619], ["Si", 0.25, 0.0, 0.1619], ["Si", 0.0, 0.75, 0.1619], ["Si", 0.25, 0.5, 0.1619], ["Si", 0.5, 0.25, 0.1619], ["Si", 0.75, 0.0, 0.1619], ["Si", 0.5, 0.75, 0.1619], ["Si", 0.75, 0.5, 0.1619], ["Si", 0.125, 0.125, 0.1214], ["Si", 0.375, 0.375, 0.1214], ["Si", 0.125, 0.625, 0.1214], ["Si", 0.375, 0.875, 0.1214], ["Si", 0.625, 0.125, 0.1214], ["Si", 0.875, 0.375, 0.1214], ["Si", 0.625, 0.625, 0.1214], ["Si", 0.875, 0.875, 0.1214], ["Si", 0.999, 0.0018, 0.0777], ["Si", 0.2462, 0.253, 0.0799], ["Si", 0.0013, 0.4961, 0.0831], ["Si", 0.248, 0.7511, 0.0788], ["Si", 0.4954, 0.0056, 0.0845], ["Si", 0.7502, 0.2512, 0.0786], ["Si", 0.4965, 0.5026, 0.0784], ["Si", 0.7481, 0.7522, 0.0817], ["Si", 0.1159, 0.3748, 0.0389], ["Si", 0.3744, 0.1234, 0.0424], ["Si", 0.1222, 0.8749, 0.0358], ["Si", 0.3709, 0.6266, 0.0356], ["Si", 0.6216, 0.3768, 0.0371], ["Si", 0.8765, 0.1298, 0.0346], ["Si", 0.6165, 0.8822, 0.0456], ["Si", 0.8776, 0.6229, 0.0451], ["Si", 0.9721, 0.2835, 0.9917], ["Si", 0.2721, 0.9886, 0.9992], ["Si", 0.0116, 0.7183, 0.0001], ["Si", 0.2189, 0.5153, 0.998], ["Si", 0.5176, 0.2204, 0.0003], ["Si", 0.7209, 0.0149, 0.0029], ["Si", 0.4791, 0.7872, 0.0017], ["Si", 0.7717, 0.493, 0.0022], ["O", 0.0831, 0.4253, 0.7443], ["Nb", 0.7408, 0.4917, 0.8065], ["O", 0.459, 0.9657, 0.4457], ["Y", 0.5885, 0.5833, 0.5452], ["O", 0.4861, 0.654, 0.6756], ["Nb", 0.7409, 0.7963, 0.7589], ["Nb", 0.9602, 0.5465, 0.7274], ["O", 0.5565, 0.3255, 0.8736], ["O", 0.9909, 0.6529, 0.6739], ["O", 0.1267, 0.6229, 0.4184], ["Y", 0.4872, 0.2704, 0.7547], ["O", 0.6188, 0.3801, 0.7949], ["O", 0.1587, 0.1894, 0.7877], ["O", 0.9413, 0.4357, 0.6816], ["O", 0.3967, 0.3266, 0.6192], ["Nb", 0.5621, 0.2331, 0.6049], ["Nb", 0.8612, 0.5484, 0.4906], ["O", 0.375, 0.8842, 0.9853], ["O", 0.7532, 0.2195, 0.9135], ["O", 0.4114, 0.5163, 0.787], ["O", 0.7404, 0.6372, 0.6007], ["O", 0.3389, 0.2764, 0.5377], ["O", 0.7924, 0.2624, 0.4459], ["Nb", 0.0789, 0.7953, 0.6474], ["O", 0.2912, 0.2715, 0.4496], ["O", 0.5385, 0.9619, 0.5235], ["O", 0.8664, 0.3893, 0.9851], ["O", 0.3566, 0.1873, 0.8857], ["O", 0.8482, 0.692, 0.4546], ["O", 0.4691, 0.4543, 0.445], ["Nb", 0.6362, 0.7455, 0.8457], ["O", 0.8303, 0.4636, 0.7554], ["O", 0.9184, 0.7492, 0.9626], ["Nb", 0.3523, 0.851, 0.8125], ["Nb", 0.4684, 0.5875, 0.742], ["O", 0.5783, 0.3891, 0.5793], ["O", 0.5065, 0.4372, 0.7148], ["O", 0.4974, 0.7198, 0.5104], ["O", 0.5135, 0.8267, 0.5988], ["O", 0.5982, 0.5675, 0.8424], ["O", 0.8723, 0.1702, 0.6572], ["Nb", 0.4122, 0.742, 0.6337], ["Nb", 0.8329, 0.1198, 0.7725], ["O", 0.941, 0.2048, 0.7404], ["Nb", 0.744, 0.755, 0.9493], ["O", 0.624, 0.119, 0.9843], ["O", 0.9626, 0.7178, 0.6068], ["O", 0.8386, 0.6965, 0.7293], ["Nb", 0.012, 0.3817, 0.566], ["O", 0.6554, 0.8702, 0.8096], ["Nb", 0.8615, 0.5646, 0.641], ["O", 0.6307, 0.6235, 0.4238], ["O", 0.0537, 0.6637, 0.7576], ["O", 0.1802, 0.4483, 0.5717], ["O", 0.4633, 0.2501, 0.9557], ["O", 0.1275, 0.1219, 0.4182], ["O", 0.749, 0.898, 0.5813], ["O", 0.4531, 0.7843, 0.7685], ["O", 0.4763, 0.0789, 0.6035], ["Y", 0.2344, 0.2521, 0.9352], ["O", 0.6259, 0.1184, 0.4144], ["O", 0.226, 0.0758, 0.964], ["O", 0.5463, 0.2489, 0.4906], ["Nb", 0.3467, 0.41, 0.5714], ["O", 0.8406, 0.9457, 0.7625], ["O", 0.4031, 0.8825, 0.6725], ["O", 0.723, 0.4985, 0.6663], ["O", 0.6235, 0.631, 0.7568], ["O", 0.7192, 0.8594, 0.4422], ["Nb", 0.584, 0.1939, 0.9114], ["O", 0.2601, 0.4307, 0.9617], ["Y", 0.5316, 0.4719, 0.65], ["Nb", 0.2633, 0.1771, 0.8411], ["O", 0.1201, 0.1706, 0.6869], ["O", 0.3017, 0.2901, 0.7286], ["O", 0.7359, 0.5831, 0.9646], ["O", 0.3005, 0.0053, 0.8313], ["O", 0.5735, 0.7567, 0.9647], ["O", 0.6726, 0.145, 0.5702], ["Y", 0.7887, 0.3082, 0.6977], ["Y", 0.7477, 0.2318, 0.5057], ["O", 0.7939, 0.0318, 0.4991], ["O", 0.3029, 0.7625, 0.4474], ["O", 0.976, 0.9503, 0.4424], ["O", 0.9027, 0.441, 0.6041], ["O", 0.2965, 0.8922, 0.5214], ["O", 0.6975, 0.1953, 0.7474], ["Nb", 0.1421, 0.2628, 0.739], ["O", 0.7285, 0.4529, 0.5042], ["O", 0.062, 0.239, 0.6012], ["O", 0.4195, 0.4819, 0.5231], ["O", 0.9338, 0.8301, 0.5249], ["O", 0.7561, 0.9238, 0.9658], ["O", 0.117, 0.6216, 0.9846], ["O", 0.7747, 0.6775, 0.8099], ["O", 0.4622, 0.7798, 0.8503], ["Nb", 0.5858, 0.9757, 0.5726], ["O", 0.2957, 0.649, 0.7243], ["O", 0.4748, 0.0758, 0.7354], ["O", 0.2341, 0.7504, 0.6291], ["O", 0.971, 0.539, 0.5326], ["O", 0.838, 0.422, 0.8436], ["O", 0.6247, 0.8633, 0.7229], ["O", 0.3837, 0.2814, 0.813], ["Nb", 0.4529, 0.917, 0.7246], ["O", 0.5709, 0.0498, 0.8907], ["Y", 0.9144, 0.2623, 0.8808], ["Nb", 0.4054, 0.8451, 0.4874], ["Nb", 0.4616, 0.4307, 0.8417], ["O", 0.1245, 0.2264, 0.8703], ["O", 0.1216, 0.837, 0.6997], ["Nb", 0.4137, 0.3399, 0.4847], ["O", 0.9339, 0.2884, 0.5303], ["O", 0.0215, 0.258, 0.9464], ["O", 0.217, 0.756, 0.8073], ["O", 0.427, 0.5809, 0.6014], ["O", 0.7573, 0.6797, 0.525], ["O", 0.6246, 0.2695, 0.6542], ["O", 0.726, 0.7656, 0.8932], ["Nb", 0.1914, 0.7596, 0.7465], ["Nb", 0.0265, 0.1336, 0.643], ["O", 0.3391, 0.4715, 0.8709], ["Nb", 0.8396, 0.761, 0.5674], ["Nb", 0.8551, 0.8959, 0.4774], ["O", 0.8608, 0.1589, 0.8241], ["O", 0.036, 0.9573, 0.632], ["O", 0.2859, 0.9176, 0.7539], ["O", 0.9547, 0.476, 0.4479]]}, "definitions": "The barrier for holes is the channel's valence edge less the insulator's, and that for electrons is the insulator's conduction edge less the channel's. By our own rule, the glass's valence edge passes over one filled level for every 20 anions, which in oxides usually puts it 0.2 to 0.7 eV under the highest, and with nitrogen can put it further. Its conduction edge passes over up to as many empty levels that are spread over fewer than ten atoms.", "notes_on_the_results": {"why_null": "Most of this design's stacks have no gap, so charge can cross their interfaces and pin the line-up. The mean barriers are left null, as are those of each stack with no gap."}, "run_times": ["r²SCAN and HSE06 on the channel's crystal in our DFT code (8 atoms): 26 s on 16 vCPUs (Intel Xeon).", "melt, quench and vibrations of the glass with PET-MAD, 6 runs (99 atoms): 2,454 to 2,585 s each on 4 vCPUs (AMD EPYC).", "r²SCAN relaxation of the glass in our DFT code, 6 runs (99 atoms): 217 to 1,347 s each on 16 vCPUs (AMD EPYC, Intel Xeon).", "levels of the glass in our DFT code, once with HSE06 and twice with dielectric-dependent PBE0, 6 runs (99 atoms): 314 to 1,065 s each on 16 vCPUs (AMD EPYC, Intel Xeon).", "melt and quench of the insulator on the channel with PET-MAD, 10 runs (216 atoms): 656 to 1,357 s each on 16 vCPUs (AMD EPYC, Intel Xeon).", "r²SCAN relaxation of the stack in our DFT code, 10 runs (216 atoms): 137 to 649 s each on 16 vCPUs (AMD EPYC, Intel Xeon)."]}